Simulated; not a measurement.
{"series": "The Si-rich antiphase boundary on (0 0 1), with the vector 1/3[0 0 -1], in C11b conductors", "what_changes": "the conductor", "about": "These values are gathered from the members' own records, and the series may have further members that aren't given here. A pair of members is compared in the methods that have both. The methods disagree on it if two put it in opposite orders, each by more than any stated margin, and it's otherwise too close to tell if one is within that margin. Signs are counted likewise. A percentage is null where the mean size is within the margin. Agreement between methods doesn't show that they're right.", "quantities": [{"quantity": "the specific resistance at 300 K, in fΩ m²", "methods_and_checks": ["Plane-wave DFT, of a sharp fault that r²SCAN relaxed. A resistance is from the Landauer transmission, and leaves out the perfect crystals' ballistic one. We found no usable measurement of the resistance of a boundary or fault in such a compound. On elemental metals' clean boundaries this method missed its lab check, as in earlier studies, since real polycrystals resisted up to several times as much. These energies haven't been compared with measurements."], "members": [{"member": "MoSi2 (C11b)", "note": "In r²SCAN, PBEsol and LAK: a crystal has few channels. ", "r²SCAN": 2.63, "PBEsol": 2.49, "LAK": 2.89}, {"member": "WSi2 (C11b)", "note": "In r²SCAN, PBEsol, LAK and PBEsol+SOC: a crystal has few channels. ", "r²SCAN": 3.14, "PBEsol": 3.07, "LAK": 3.49, "PBEsol+SOC": 3.33}], "agreement": {"margin": 0.2, "all methods": {"on_each_member's_sign": {"agree": 2, "disagree": 0}, "on_each_pair's_order": {"agree": 1, "disagree": 0}}, "PBEsol against r²SCAN": {"on_each_member's_sign": {"agree": 2, "disagree": 0}, "on_each_pair's_order": {"agree": 1, "disagree": 0}, "mean_difference": -0.105, "mean_absolute_difference_as_percent_of_the_mean_size": 3.6, "mean_absolute_difference_in_changes_between_members_as_percent_of_their_mean_size": 13.7}, "LAK against r²SCAN": {"on_each_member's_sign": {"agree": 2, "disagree": 0}, "on_each_pair's_order": {"agree": 1, "disagree": 0}, "mean_difference": 0.305, "mean_absolute_difference_as_percent_of_the_mean_size": 10.6, "mean_absolute_difference_in_changes_between_members_as_percent_of_their_mean_size": 17.6}}}]}